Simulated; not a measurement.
{"formula": "C7H6O2S5", "space_group": "P2_1", "property": "refractive index and optical absorption", "method": {"name": "r²SCAN+rVV10 by independent particles, moved to HSE06's gap, without excitons, local fields, phonons or spin–orbit coupling", "program": "dft", "known_error": "In our tests on three crystals of molecules or rare-gas atoms the refractive index was 6 to 9% too high, partly because their relaxed cells are denser than the measured ones."}, "notes": ["Local fields, which are strong in a molecule or a molecular ion, would lower the index most along its bonds, and can halve the birefringence, though they hardly changed a carbonate's.", "The onsets rest on HSE06's gap, which is too narrow in such crystals, and leave out excitons, which lower a real edge and so take back much of that error, or reverse it. In our two tests, that gap lay 0.3 and 0.4 eV above the measured edge of absorption.", "Coordinates of k are in the reciprocal axes of the conventional cell.", "The remaining notes are on the crystal's structure and ground state.", "In a crystal of molecules, the gap in r²SCAN+rVV10 was typically 35 to 45% narrower than by G₀W₀ in our tests."], "values": {"refractive_index_at_long_wavelengths": 2.03, "electronic_permittivity": 4.11, "refractive_index_at_589_nm": 2.15, "refractive_index_at_589_nm_by_polarisation": {"at 35° from c": 2.08, "along b": 2.15, "at 37° from a": 2.22}, "birefringence_at_long_wavelengths": 0.096, "birefringence_at_589_nm": 0.144, "abbe_number": 7.4, "onset_of_direct_absorption_at_1_per_μm_eV": 3.02, "onset_above_band_gap_eV": 0.18, "onset_of_direct_absorption_at_10_per_μm_eV": 3.03, "direct_absorption_at_589_nm_per_μm": 0, "efficiency_of_an_ideal_solar_cell_0.5_μm_thick_by_direct_absorption_percent": 3.0}, "structure": {"cell": {"a": 9.526, "b": 5.466, "c": 9.632, "beta": 91.51}, "sites": [["C", "2a", 0.0026, 0, 0.261], ["C", "2a", 0.1771, 0.6365, 0.2282], ["C", "2a", 0.1914, 0.7014, 0.3639], ["C", "2a", 0.3787, 0.2118, 0.7702], ["C", "2a", 0.4101, 0.0321, 0.8853], ["C", "2a", 0.4245, 0.3346, 0.2556], ["C", "2a", 0.4543, 0.5259, 0.3671], ["H", "2a", 0.2938, 0.1447, 0.7008], ["H", "2a", 0.315, -0.0156, 0.9401], ["H", "2a", 0.3497, 0.3903, 0.8109], ["H", "2a", 0.4057, 0.1564, 0.3023], ["H", "2a", 0.4619, 0.9489, 0.5651], ["H", "2a", 0.4885, 0.1058, 0.9592], ["O", "2a", 0.4611, 0.8052, 0.83], ["O", "2a", 0.4972, 0.7501, 0.3099], ["S", "2a", 0.0561, 0.8073, 0.1298], ["S", "2a", 0.0906, 0.9482, 0.4173], ["S", "2a", 0.1181, 0.7134, 0.7636], ["S", "2a", 0.2638, 0.4024, 0.1438], ["S", "2a", 0.3105, 0.5683, 0.4825]], "relaxed_in": "r²SCAN+rVV10", "starting_structure": "a measured one from the Crystallography Open Database"}, "ground_state": {"method": "r²SCAN+rVV10", "program": "dft", "energy_above_hull_meV_per_atom": 288, "magnetic_order": "none"}, "notes_on_the_results": {"notes": ["Every transition is moved up by 0.66 eV, which makes the least direct gap 3.02 eV, as in HSE06. The band gap in HSE06 is 2.84 eV, and without phonons nothing is absorbed between the two.", "The transition across r²SCAN+rVV10's least direct gap, at a point near k = (0.26, 0.27, −0.12), is weak: its Kane energy 2|p|²/m is 0.31 eV, as a mean over polarisations. The first transition at that point whose mean Kane energy is 1 eV or more lies 2.49 eV higher. But absorption is strong just above that gap, so the transition across the least direct gap doesn't describe the edge.", "The polarisations' onsets lie close together: their spread, from where one reaches 1 per μm to where all do, is 0.01 eV.", "Up to 10 eV, the mean ε₂, smoothed by 0.1 eV, has 5 peaks, of which the lowest in energy and the most prominent are 5.6 at 3.1 eV, 2.7 at 4.3 eV, 3.0 at 5.6 eV and 3.0 at 6.7 eV.", "Sunlight (AM1.5G) offers 2.8 mA/cm² above the band gap of 2.84 eV, of which a film 500 nm thick on a mirror, with no reflection at its front, absorbs 1.3 by direct transitions. With only the radiative loss of a perfect absorber with that gap, a film's efficiency would be 3.0%."]}, "run_times": {"this_property": ["HSE06 single point with band energies (40 atoms, 45 k-points, bands at 9 k-points): 46 s on 32 vCPUs (AMD EPYC).", "r²SCAN+rVV10 single point with independent-particle optics (40 atoms, 36 k-points, 18-point k-mesh for the optics, 188 bands, k·p interpolation between the k-points): 39 s on 16 vCPUs (AMD EPYC).", "r²SCAN+rVV10 single point with independent-particle optics (40 atoms, 36 k-points, 1 k-point for the optics, 55 empty bands): 30 s on 16 vCPUs (AMD EPYC).", "Together these used 43 vCPU-minutes."]}}